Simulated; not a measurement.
{"formula": "C11H9Cl2N3O4", "space_group": "P-1", "property": "Bader charges", "method": {"name": "r²SCAN+rVV10, with Bader's analysis of the density", "program": "our DFT code", "known_error": "In our tests on over 100 crystals, our DFT code's and VASP's mean charges of an element differed by 0.01 e in the median, and by about 0.3 e at most, in perchlorates, where our DFT code's match a calculation with all the electrons."}, "notes": ["Sites are numbered by element in the order of the structure's list, and are given only where an element's atoms differ by 0.05 e or more.", "A Bader charge is not an oxidation state: in a salt it's usually smaller, and in an alloy it also counts how the atoms share the space.", "Our own script averages the atoms' charges, and gives any maximum of the density on a bond between two like atoms of a non-metal or metalloid to those atoms."], "caution": "The crystal's structure or ground state is in some doubt; see the notes after the results.", "structure": {"cell": {"a": 7.967, "b": 9.045, "c": 9.48, "alpha": 112.8, "beta": 96.4, "gamma": 97}, "sites": [["C", "2i", 0.0295, 0.2664, 0.4524], ["C", "2i", 0.0974, 0.8802, 0.6061], ["C", "2i", 0.175, 0.443, 0.9381], ["C", "2i", 0.1905, 0.4232, 0.0943], ["C", "2i", 0.2133, 0.9667, 0.0616], ["C", "2i", 0.2774, 0.9864, 0.3009], ["C", "2i", 0.294, 0.5658, 0.9286], ["C", "2i", 0.319, 0.5362, 0.2214], ["C", "2i", 0.3917, 0.1003, 0.2834], ["C", "2i", 0.426, 0.6664, 0.0515], ["C", "2i", 0.4339, 0.6486, 0.203], ["H", "2i", 0.0219, 0.6329, 0.4684], ["H", "2i", 0.0632, 0.2937, 0.3553], ["H", "2i", 0.0688, 0.8077, 0.1369], ["H", "2i", 0.1438, 0.2517, 0.5168], ["H", "2i", 0.1521, 0.9258, 0.9426], ["H", "2i", 0.2648, 0.9578, 0.3997], ["H", "2i", 0.374, 0.1756, 0.7161], ["H", "2i", 0.4091, 0.1538, 0.0814], ["H", "2i", 0.4966, 0.19, 0.3646], ["O", "2i", 0.057, 0.349, 0.8328], ["O", "2i", 0.0912, 0.3131, 0.1018], ["O", "2i", 0.4451, 0.2506, 0.683], ["O", "2i", 0.4608, 0.2258, 0.95], ["N", "2i", 0.1675, 0.9054, 0.1614], ["N", "2i", 0.1995, 0.9977, 0.6543], ["N", "2i", 0.349, 0.0853, 0.1338], ["Cl", "2i", 0.2791, 0.5991, 0.76], ["Cl", "2i", 0.3296, 0.524, 0.3988]], "relaxed_in": "r²SCAN+rVV10", "starting_structure": "a measured one from the Crystallography Open Database"}, "values": {"mean_charges_e": {"C": 0.61, "H": 0.29, "O": -1.2, "N": -1.36, "Cl": -0.24}, "charges_of_unlike_sites_e": {"C1": 0.05, "C2": 0.95, "C3": 0.96, "C4": 1.03, "C5": 1.12, "C6": 0.41, "C7": 0.04, "C8": 0.11, "C9": 0.44, "C10": 0.93, "C11": 0.67, "H1": 0.11, "H2": 0.13, "H3": 0.57, "H4": 0.12, "H5": 0.18, "H6": 0.15, "H7": 0.66, "H8": 0.57, "H9": 0.15}, "mean_basin_volumes_Å3": {"C": 8.6, "H": 4.6, "O": 16.5, "N": 16.6, "Cl": 27.3}}, "ground_state": {"method": "r²SCAN+rVV10", "program": "our DFT code", "energy_above_hull_meV_per_atom": 314, "magnetic_order": "none"}, "notes_on_the_results": {"notes": ["The remaining notes are on the crystal's structure and ground state.", "Its volume ends 8% smaller than in the measured structure from which it began. The calculation leaves out thermal and zero-point expansion.", "In our tests on crystals of molecules, so narrow a gap in r²SCAN+rVV10 was typically 25 to 40% narrower than HSE06's, which may itself be too narrow."]}, "run_times": {"this_property": ["Our DFT code, r²SCAN+rVV10 single point with Bader charges (58 atoms, 80 k-points): 32 s on 16 vCPUs (AMD EPYC)."]}}